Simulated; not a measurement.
{"formula": "MgBi2", "space_group": "P4/nmm", "property": "one free layer's structure and bands, and the energy to peel it off the crystal", "method": {"name": "r²SCAN+rVV10", "program": "dft", "known_error": "In our tests its exfoliation energies lay within the wide scatter of measurements for three crystals and 35% under the one measurement for a fourth, and of gapless layers only graphene has been compared, whose work function it put 0.3 eV too low."}, "notes": ["Energies are for each Å² that the layer has in the crystal.", "The layer's values leave out spin–orbit coupling.", "The layer was relaxed with about 14 Å of vacuum between its images, keeping its symmetry, and wasn't tested for distortions or unstable vibrations. Its cell is converged to about 0.3% by its stress, with any steps made between relaxations in fixed cells.", "The space group and the ground state are the bulk crystal's, as are the sizes of the errors in the later notes, though their warnings about the method hold for the layer too."], "caution": "Some of these results are doubtful; see the notes after them.", "structure": {"free_layer": {"layer_group_in_its_standard_setting": "p4/nmm", "cell": {"a": 4.326, "b": 4.326, "gamma": 90.0}, "columns": ["element", "x", "y", "height_Å"], "atoms": [["Mg", 0.5, 0.5, -2.268], ["Mg", 0.0, 0.0, 2.268], ["Bi", 0.5, 0.5, -5.06], ["Bi", 0.0, 0.5, 0.0], ["Bi", 0.5, 0.0, 0.0], ["Bi", 0.0, 0.0, 5.06]], "relaxed_in": "r²SCAN+rVV10"}, "bulk_crystal": {"origin_choice": 2, "cell": {"a": 4.585, "c": 8.731}, "sites": [["Mg", "2c", 0.25, 0.25, 0.2355], ["Bi", "2a", 0.75, 0.25, 0], ["Bi", "2c", 0.25, 0.25, 0.5629]], "relaxed_in": "r²SCAN+rVV10", "starting_structure": "a calculated one from the Alexandria database"}}, "values": {"exfoliation_energy_meV_per_Å2": 177.5, "exfoliation_energy_meV_per_atom": 622, "layer_band_gap_eV": 0.0, "layer_states_at_fermi_level_per_eV_per_atom": 0.47, "layer_work_function_eV": 5.08, "layer_magnetic_order": "none", "layer_thickness_between_outermost_nuclei_Å": 10.12, "layer_strain_when_freed_percent": -5.6, "layer_spacing_in_the_crystal_Å": 8.73, "shortest_contact_between_layers_Å": 3.42}, "ground_state": {"method": "r²SCAN+rVV10", "program": "dft", "energy_above_hull_meV_per_atom": 144, "magnetic_order": "none"}, "notes_on_the_results": {"notes": ["The shortest contact between the crystal's layers is Bi–Bi, which may be partly a chemical bond, unlike those in the van der Waals crystals of our tests.", "The longer bonds between the layers would make the crystal count as three-dimensional if all were about 0.1 Å shorter, so calling it layered says little about how firmly the layers hold.", "The remaining notes are on the crystal's structure and ground state.", "Another structure of this formula, one from the Materials Project in space group C2/m, lies 33 meV per atom below the crystal.", "Spin–orbit coupling takes the ground state's density of states at the Fermi level from 0.28 to 0.40 per eV per atom."]}, "run_times": {"this_property": ["r²SCAN+rVV10 single point, 4 runs (6 atoms): from 13 s (144 k-points, cell with vacuum) to 28 s (1,152 k-points) on 4 vCPUs (Intel Xeon), summing to 79 s.", "r²SCAN+rVV10 single point, 23 runs (6 atoms, 1,152 k-points): 12 to 54 s each on 16 vCPUs, summing to 11 min.", "r²SCAN+rVV10 relaxation in a fixed cell, 6 runs (6 atoms, 144 k-points, cell with vacuum): from 10 s to 15 s (both of those: 5 steps) on 16 vCPUs (Intel Xeon), summing to 73 s.", "r²SCAN+rVV10 single point with band energies (6 atoms, 169 k-points, bands at 75 k-points, cell with vacuum): 13 s on 16 vCPUs (Intel Xeon).", "Together these used 3.5 vCPU-hours."]}}